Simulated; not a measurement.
{"formula": "V4O7F5", "space_group": "C2", "property": "Bader charges", "method": {"name": "r²SCAN+U (U = 1 eV on V), with Bader's analysis of the density", "program": "our DFT code", "known_error": "In our tests on over 100 crystals, our DFT code's and VASP's mean charges of an element differed by 0.01 e in the median, and by about 0.3 e at most, in perchlorates, where our DFT code's match a calculation with all the electrons."}, "notes": ["Sites are numbered by element in the order of the structure's list, and are given only where an element's atoms differ by 0.05 e or more.", "A Bader charge is not an oxidation state: in a salt it's usually smaller, and in an alloy it also counts how the atoms share the space.", "Our own script averages the atoms' charges, and gives any maximum of the density on a bond between two like atoms of a non-metal or metalloid to those atoms.", "Electrons between the atoms, as in an electride, count as an atom's unless the density has a maximum there.", "The remaining notes are on the crystal's structure and ground state.", "r²SCAN+U can choose the wrong magnetic order, or give one to a crystal that really has none.", "A U can give moments to a compound with one d electron that really has none, as it does the metal SrVO₃, and VO₂, whose ions really pair."], "caution": "The crystal's structure or ground state is in some doubt; see the notes after the results.", "structure": {"cell": {"a": 9.039, "b": 5.145, "c": 8.659, "beta": 107.29}, "sites": [["V", "4c", 0.1056, 0, 0.8717], ["V", "4c", 0.1529, 0.528, 0.3811], ["O", "2a", 0, 0.1215, 0], ["O", "4c", 0.0028, 0.7521, 0.7916], ["O", "4c", 0.2437, 0.4587, 0.2444], ["O", "4c", 0.2455, 0.3094, 0.5374], ["F", "2b", 0, 0.609, 0.5], ["F", "4c", 0.0099, 0.2434, 0.7102], ["F", "4c", 0.2481, 0.8433, 0.0433]], "relaxed_in": "r²SCAN+U (U = 1 eV on V)", "starting_structure": "a calculated one from the Materials Project"}, "values": {"mean_charges_e": {"V": 2.4, "O": -0.88, "F": -0.69}, "charges_of_unlike_sites_e": {"V1": 2.42, "V2": 2.37, "O1": -0.92, "O2": -0.81, "O3": -0.89, "O4": -0.92}, "mean_basin_volumes_Å3": {"V": 6.5, "O": 14.1, "F": 13.3}}, "ground_state": {"method": "r²SCAN+U", "program": "our DFT code", "energy_above_hull_meV_per_atom": 23, "magnetic_order": "ferromagnetic"}, "notes_on_the_results": {"notes": ["The remaining notes are on the crystal's structure and ground state.", "Another structure of this formula, one from the Materials Project in space group P1, lies 12 meV per atom below the crystal.", "The crystal comes out as a metal with its U, which suits insulators: a U favours moments, and an order of charges or orbitals that would open a gap can be missed."]}, "run_times": {"this_property": ["Our DFT code, r²SCAN+U single point with Bader charges (16 atoms, 480 k-points, spin-polarised): 2.1 min on 16 vCPUs (Intel Xeon)."]}}